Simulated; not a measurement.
{"formula": "LiAcPd2Ge2", "space_group": "P-3m1", "property": "plasma frequency and Fermi velocity", "method": {"name": "r²SCAN", "program": "The DFT code and BoltzTraP2 26.3.1", "known_error": "In our tests on 28 metals, its plasma frequencies missed the measured ones by 13% in the median and were mostly too high, most of all in the magnets Fe and FeSn, at 1.7 and 2.6 times the measured."}, "notes": ["BoltzTraP2 interpolated the bands from 211 irreducible k-points. The sums over the Fermi surface are at 300 K, without spin–orbit coupling. The plasma frequency is Drude's, unscreened. All electrons are taken to have one mean free path λ, which isn't calculated. Correlations that make electrons heavier are left out."], "values": {"plasma_frequency_eV": 4.84, "rms_fermi_velocity_1e5_m_per_s": 6.68, "resistivity_times_mean_free_path_1e-16_ohm_m2": 14.4, "lowest_plasma_frequency_eV": 4.27, "highest_plasma_frequency_eV": 5.11, "resistivity_times_mean_free_path_along_best_axis_1e-16_ohm_m2": 12.7, "resistivity_times_mean_free_path_along_worst_axis_1e-16_ohm_m2": 19.4}, "structure": {"cell": {"a": 4.339, "c": 7.228}, "sites": [["Li", "1a", 0, 0, 0], ["Ac", "1b", 0, 0, 0.5], ["Pd", "2d", "1/3", "2/3", 0.1351], ["Ge", "2d", "1/3", "2/3", 0.7898]], "relaxed_in": "r²SCAN", "starting_structure": "a calculated one from the Alexandria database"}, "ground_state": {"method": "r²SCAN", "program": "dft", "energy_above_hull_meV_per_atom": 0, "magnetic_order": "none"}, "notes_on_the_results": {"notes": ["The plasma frequency is 5.11 eV in the ab plane and 4.27 along c, with a root mean square of 4.84. On their own k-mesh, these sums have 0.39 states per eV and atom at the Fermi level.", "The resistivity times λ is 12.7 × 10⁻¹⁶ Ω m² in the ab plane and 19.4 along c, with a harmonic mean of 14.4."]}, "run_times": {"this_property": ["r²SCAN single point with band energies, 2 runs (6 atoms, 450 k-points): 32 s (bands at 82 k-points) and 42 s (bands at 211 k-points) on 4 vCPUs (Intel Xeon).", "r²SCAN single point with band energies (6 atoms, 450 k-points, bands at 320 k-points): 14 s on 16 vCPUs (Intel Xeon).", "BoltzTraP2, band interpolation and Boltzmann transport, 2 runs (6 atoms, 5 bands): 8 s (82 irreducible k-points) and 8 s (211 irreducible k-points) on 4 vCPUs (Intel Xeon).", "Together these used 9.7 vCPU-minutes."]}}